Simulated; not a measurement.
{"formula": "Sr4LaO(BO3)3", "space_group": "Cm", "property": "infrared spectrum", "method": {"name": "r²SCAN, from the harmonic vibrations at Γ and the Born charges", "program": "dft", "known_error": "In our tests of r²SCAN on 200 measured infrared and Raman lines of 41 crystals, half of the frequencies were within 1.6% and nine in ten within 7%, soft ones worst, but no intensity was compared with a measurement."}, "notes": ["By symmetry, the optical modes are 27A′ + 24A″, seen in both Raman and infrared spectra.", "Only a few kinds of bond are examined in naming a mode's motion, so it may also stretch others.", "The lines are at their harmonic, transverse frequencies. Stability away from Γ wasn't calculated. Intensities are areas, averaged over directions and for a mole of the formula as it's written. A relative one has the largest as 100. Brackets give the direction of the field that is absorbed. Only the main shares of the kinetic energy are given.", "The remaining notes are on the crystal's structure and ground state.", "The gap in r²SCAN is typically 20 to 30% too narrow, by our tests."], "structure": {"cell": {"a": 8.447, "b": 16.645, "c": 3.819, "beta": 101.97}, "sites": [["Sr", "4b", 0, 0.1126, 0], ["Sr", "4b", 0.117, 0.3171, 0.3282], ["La", "2a", 0.3605, 0, 0.6739], ["B", "2a", 0.7344, 0, 0.3733], ["B", "4b", 0.3092, 0.1928, 0.7549], ["O", "2a", 0.1956, 0, 0.0952], ["O", "2a", 0.5665, 0, 0.2866], ["O", "4b", 0.1587, 0.1699, 0.5666], ["O", "4b", 0.3182, 0.4281, 0.417], ["O", "4b", 0.3275, 0.264, 0.9432], ["O", "4b", 0.4427, 0.1442, 0.7507]], "relaxed_in": "r²SCAN", "starting_structure": "a calculated one from the Open Quantum Materials Database"}, "values": {"infrared_active_lines": 51, "strongest_line_cm-1": 1228, "its_intensity_km_per_mol": 3270, "total_intensity_km_per_mol": 12877, "highest_polar_longitudinal_frequency_cm-1": 1323, "lines": [{"frequency_cm-1": 51, "symmetry": "A″ (∥ b)", "relative_intensity": 0, "raman_active": true, "kinetic_energy": "Sr 45%, O 33%, La 21%"}, {"frequency_cm-1": 71, "symmetry": "A″ (∥ b)", "relative_intensity": 0, "raman_active": true, "kinetic_energy": "Sr 74%, O 21%"}, {"frequency_cm-1": 82, "symmetry": "A′ (⊥ b)", "relative_intensity": 0, "raman_active": true, "kinetic_energy": "Sr 74%"}, {"frequency_cm-1": 85, "symmetry": "A′ (⊥ b)", "relative_intensity": 0, "raman_active": true, "kinetic_energy": "La 56%, Sr 28%"}, {"frequency_cm-1": 92, "symmetry": "A″ (∥ b)", "relative_intensity": 0, "raman_active": true, "kinetic_energy": "Sr 85%"}, {"frequency_cm-1": 98, "symmetry": "A′ (⊥ b)", "relative_intensity": 0, "raman_active": true, "kinetic_energy": "Sr 68%, O 22%"}, {"frequency_cm-1": 101, "symmetry": "A″ (∥ b)", "relative_intensity": 2, "raman_active": true, "kinetic_energy": "Sr 63%, O 30%"}, {"frequency_cm-1": 116, "symmetry": "A′ (⊥ b)", "relative_intensity": 0, "raman_active": true, "kinetic_energy": "La 46%, Sr 43%"}, {"frequency_cm-1": 132, "symmetry": "A″ (∥ b)", "relative_intensity": 0, "raman_active": true, "kinetic_energy": "Sr 77%"}, {"frequency_cm-1": 149, "symmetry": "A′ (⊥ b)", "relative_intensity": 6, "raman_active": true, "kinetic_energy": "O 55%, Sr 41%"}, {"frequency_cm-1": 158, "symmetry": "A″ (∥ b)", "relative_intensity": 8, "raman_active": true, "kinetic_energy": "O 61%, Sr 27%", "motion": "shifts BO₃ groups"}, {"frequency_cm-1": 162, "symmetry": "A″ (∥ b)", "relative_intensity": 1, "raman_active": true, "kinetic_energy": "O 67%, Sr 27%"}, {"frequency_cm-1": 177, "symmetry": "A′ (⊥ b)", "relative_intensity": 4, "raman_active": true, "kinetic_energy": "Sr 62%, O 28%"}, {"frequency_cm-1": 187, "symmetry": "A″ (∥ b)", "relative_intensity": 9, "raman_active": true, "kinetic_energy": "Sr 51%, O 35%"}, {"frequency_cm-1": 192, "symmetry": "A′ (⊥ b)", "relative_intensity": 16, "raman_active": true, "kinetic_energy": "O 53%, Sr 35%"}, {"frequency_cm-1": 198, "symmetry": "A′ (⊥ b)", "relative_intensity": 4, "raman_active": true, "kinetic_energy": "O 48%, Sr 46%"}, {"frequency_cm-1": 207, "symmetry": "A′ (⊥ b)", "relative_intensity": 10, "raman_active": true, "kinetic_energy": "O 49%, Sr 34%"}, {"frequency_cm-1": 207, "symmetry": "A″ (∥ b)", "relative_intensity": 0, "raman_active": true, "kinetic_energy": "O 80%"}, {"frequency_cm-1": 216, "symmetry": "A′ (⊥ b)", "relative_intensity": 3, "raman_active": true, "kinetic_energy": "O 76%, Sr 17%"}, {"frequency_cm-1": 225, "symmetry": "A″ (∥ b)", "relative_intensity": 0, "raman_active": true, "kinetic_energy": "O 81%, Sr 18%", "motion": "turns BO₃ groups"}, {"frequency_cm-1": 225, "symmetry": "A′ (⊥ b)", "relative_intensity": 3, "raman_active": true, "kinetic_energy": "O 77%"}, {"frequency_cm-1": 229, "symmetry": "A″ (∥ b)", "relative_intensity": 3, "raman_active": true, "kinetic_energy": "O 55%, Sr 33%"}, {"frequency_cm-1": 251, "symmetry": "A″ (∥ b)", "relative_intensity": 0, "raman_active": true, "kinetic_energy": "O 77%"}, {"frequency_cm-1": 252, "symmetry": "A′ (⊥ b)", "relative_intensity": 15, "raman_active": true, "kinetic_energy": "O 72%", "motion": "shifts BO₃ groups"}, {"frequency_cm-1": 262, "symmetry": "A″ (∥ b)", "relative_intensity": 8, "raman_active": true, "kinetic_energy": "O 86%", "motion": "turns BO₃ groups"}, {"frequency_cm-1": 272, "symmetry": "A′ (⊥ b)", "relative_intensity": 6, "raman_active": true, "kinetic_energy": "O 91%", "motion": "turns BO₃ groups"}, {"frequency_cm-1": 275, "symmetry": "A″ (∥ b)", "relative_intensity": 5, "raman_active": true, "kinetic_energy": "O 78%", "motion": "shifts BO₃ groups"}, {"frequency_cm-1": 275, "symmetry": "A′ (⊥ b)", "relative_intensity": 9, "raman_active": true, "kinetic_energy": "O 78%"}, {"frequency_cm-1": 287, "symmetry": "A″ (∥ b)", "relative_intensity": 4, "raman_active": true, "kinetic_energy": "O 87%", "motion": "turns BO₃ groups"}, {"frequency_cm-1": 300, "symmetry": "A′ (⊥ b)", "relative_intensity": 2, "raman_active": true, "kinetic_energy": "O 85%"}, {"frequency_cm-1": 307, "symmetry": "A′ (⊥ b)", "relative_intensity": 15, "raman_active": true, "kinetic_energy": "O 96%", "motion": "stretches La–O"}, {"frequency_cm-1": 345, "symmetry": "A″ (∥ b)", "relative_intensity": 3, "raman_active": true, "kinetic_energy": "O 93%"}, {"frequency_cm-1": 418, "symmetry": "A′ (⊥ b)", "relative_intensity": 7, "raman_active": true, "kinetic_energy": "O 94%", "motion": "stretches La–O"}, {"frequency_cm-1": 578, "symmetry": "A″ (∥ b)", "relative_intensity": 0, "raman_active": true, "kinetic_energy": "O 91%", "motion": "bends BO₃ groups"}, {"frequency_cm-1": 580, "symmetry": "A″ (∥ b)", "relative_intensity": 0, "raman_active": true, "kinetic_energy": "O 91%", "motion": "bends BO₃ groups"}, {"frequency_cm-1": 584, "symmetry": "A′ (⊥ b)", "relative_intensity": 0, "raman_active": true, "kinetic_energy": "O 90%", "motion": "bends BO₃ groups"}, {"frequency_cm-1": 595, "symmetry": "A′ (⊥ b)", "relative_intensity": 1, "raman_active": true, "kinetic_energy": "O 93%", "motion": "bends BO₃ groups"}, {"frequency_cm-1": 601, "symmetry": "A″ (∥ b)", "relative_intensity": 0, "raman_active": true, "kinetic_energy": "O 94%", "motion": "bends BO₃ groups"}, {"frequency_cm-1": 610, "symmetry": "A′ (⊥ b)", "relative_intensity": 0, "raman_active": true, "kinetic_energy": "O 92%", "motion": "bends BO₃ groups"}, {"frequency_cm-1": 743, "symmetry": "A′ (⊥ b)", "relative_intensity": 4, "raman_active": true, "kinetic_energy": "B 80%, O 20%", "motion": "bends BO₃ groups"}, {"frequency_cm-1": 756, "symmetry": "A″ (∥ b)", "relative_intensity": 1, "raman_active": true, "kinetic_energy": "B 81%, O 19%", "motion": "bends BO₃ groups"}, {"frequency_cm-1": 757, "symmetry": "A′ (⊥ b)", "relative_intensity": 7, "raman_active": true, "kinetic_energy": "B 80%, O 20%", "motion": "bends BO₃ groups"}, {"frequency_cm-1": 918, "symmetry": "A″ (∥ b)", "relative_intensity": 0, "raman_active": true, "kinetic_energy": "O 100%", "motion": "stretches B–O symmetrically"}, {"frequency_cm-1": 920, "symmetry": "A′ (⊥ b)", "relative_intensity": 0, "raman_active": true, "kinetic_energy": "O 100%", "motion": "stretches B–O symmetrically"}, {"frequency_cm-1": 921, "symmetry": "A′ (⊥ b)", "relative_intensity": 0, "raman_active": true, "kinetic_energy": "O 100%", "motion": "stretches B–O symmetrically"}, {"frequency_cm-1": 1199, "symmetry": "A′ (⊥ b)", "relative_intensity": 74, "raman_active": true, "kinetic_energy": "B 76%, O 24%", "motion": "stretches B–O antisymmetrically"}, {"frequency_cm-1": 1228, "symmetry": "A″ (∥ b)", "relative_intensity": 100, "raman_active": true, "kinetic_energy": "B 75%, O 25%", "motion": "stretches B–O antisymmetrically"}, {"frequency_cm-1": 1245, "symmetry": "A′ (⊥ b)", "relative_intensity": 56, "raman_active": true, "kinetic_energy": "B 74%, O 26%", "motion": "stretches B–O antisymmetrically"}, {"frequency_cm-1": 1261, "symmetry": "A″ (∥ b)", "relative_intensity": 0, "raman_active": true, "kinetic_energy": "B 75%, O 25%", "motion": "stretches B–O antisymmetrically"}, {"frequency_cm-1": 1273, "symmetry": "A′ (⊥ b)", "relative_intensity": 1, "raman_active": true, "kinetic_energy": "B 73%, O 27%", "motion": "stretches B–O antisymmetrically"}, {"frequency_cm-1": 1313, "symmetry": "A″ (∥ b)", "relative_intensity": 1, "raman_active": true, "kinetic_energy": "B 71%, O 29%", "motion": "stretches B–O antisymmetrically"}]}, "ground_state": {"method": "r²SCAN", "program": "dft", "energy_above_hull_meV_per_atom": 9, "magnetic_order": "none"}, "notes_on_the_results": {"notes": ["The Born charges, as means over directions and each element's atoms, are 2.46 for Sr, 3.89 for La, 1.96 for B and −1.96 for O. A line's dipole needn't follow from the mean Born charges, since their principal values run from 3.25 to 4.71 for La, from 0.28 to 3.09 for B and from −3.18 to −1.32 for O."]}, "run_times": {"this_property": ["r²SCAN DFPT Γ-point phonons, permittivity and Born charges with their ground state (18 atoms, 45 k-points, further k-points of its own for the field's response): 31 s on 16 vCPUs (AMD EPYC)."]}}